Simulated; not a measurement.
{"formula": "Sr2BiS4", "space_group": "Pbam", "property": "optical response and colour of a metal", "method": {"name": "r²SCAN+rVV10", "program": "dft", "known_error": "In our tests on 21 metals, its reflectance near 633 nm missed the measured one by 4 percentage points in the median, but by 19 to 28 in copper, TiN and AuAl₂, and in an earlier test by 38 in VN."}, "notes": ["The spectrum is that of independent particles, without local fields or spin–orbit coupling. The free electrons' damping isn't calculated, but taken as 0.1 eV. The transitions between bands are smeared by 0.1 eV, and their lifetimes, which would smooth peaks and dips, are left out.", "A reflectance is a flat surface's at normal incidence, and the colour is that of its mirror reflection in daylight. They and ε are means over polarisations. The film is free-standing and has that mean ε, and the sunlight is AM1.5G. The sphere is far smaller than the wavelength, and a value for a range is a mean over photon energy. The dip is the lowest clear local minimum from 390 to 750 nm, and its place is only rough.", "The lowest plasmon is taken as the first energy at which ε₁ rises through zero with an ε₂ under 2, or under 5 if that zero is sharp. The strongest peak of energy loss can lie far higher."], "values": {"unscreened_plasma_energy_of_free_electrons_eV": 1.95, "least_unscreened_plasma_energy_over_polarisations_eV": 1.63, "polarisation_of_plasmon_and_onset": "along b", "lowest_plasmon_eV": 0.61, "interband_onset_eV": null, "width_of_clear_window_above_plasmon_eV": 0.0, "reflectance_percent": {"450 nm": 20, "550 nm": 17, "633 nm": 12, "650 nm": 13}, "permittivity_at_633_nm": {"ε1": 3.5, "ε2": 1.0}, "dip_in_reflectance": {"wavelength_nm": 620, "reflectance_percent": 12}, "interband_ε2": {"0.5 eV": 0.33, "0.75 eV": 4.3, "1 eV": 6.2, "1.25 eV": 7.1, "1.5 eV": 4.2, "2 eV": 0.82, "3 eV": 1.2, "5 eV": 8.9}, "colour_CIELAB": {"L*": 46, "a*": -4, "b*": -10, "C*": 11}, "sunlight_absorbed_by_an_opaque_piece_percent": 77, "daylight_through_a_10_nm_film_percent": 87, "width_of_hyperbolic_range_eV": 0.0, "absorption_of_a_small_sphere_in_water_um2_per_um3": {"400 to 700 nm": 3.9, "700 to 1350 nm": 9.8}, "mean_interband_ε2_from_800_to_2500_nm": 5.0}, "structure": {"cell": {"a": 7.471, "b": 11.699, "c": 4.213}, "sites": [["Sr", "4g", 0.0932, 0.3167, 0], ["Bi", "2b", 0, 0, 0.5], ["S", "4g", 0.2318, 0.055, 0], ["S", "4h", 0.1319, 0.7882, 0.5]], "relaxed_in": "r²SCAN+rVV10", "starting_structure": "a calculated one from the Alexandria database"}, "ground_state": {"method": "r²SCAN+rVV10", "program": "dft", "energy_above_hull_meV_per_atom": 104, "magnetic_order": "none"}, "notes_on_the_results": {"notes": ["The free electrons' plasma energy is 1.95 eV (1.8 along a, 2.4 along b and 1.6 along c). The plasmon is given for light polarised along b, where the crystal conducts best. With the transitions between bands, the lowest plasmon lies at 0.61 eV, where that polarisation's ε₁ rises through zero and ε₂, with the free electrons' part, is 3.5. With such a loss a zero counts only if its width is under a fifth of its energy, and this one's width is 0.10 eV, which depends on the assumed damping. By axis, the lowest plasmons are: 0.58 eV along a, 0.61 eV along b and 0.55 eV along c.", "Up to 8 eV, the mean ε₂ of the transitions between bands has local peaks of 7.7 at 1.2 eV, 1.1 at 2.4 eV and 9.9 at 4.8 eV. For light polarised along b, the ε₂ of the transitions between bands is already over 1 at 0.3 eV, the lowest energy that is looked at, so no onset is given. But it falls under 1 higher up. Counting only energies below 5 eV, it stays there longest from 2.61 eV, and that stretch ends at 3.02 eV. It is over 1 at the plasmon, so no clear window, in which it would stay under 1, opens there.", "At 633 nm, depending on the polarisation, it reflects 12% along a, 8% along b and 16% along c, a contrast of 8 points.", "Between 0.5 and 5 eV, a small sphere of it in water absorbs with its most prominent peak at 0.50 eV, where its cross-section for each volume is 16 μm² per μm³ and ε is −3.1 + 2.3i for the polarisation that absorbs most. By 5 eV that cross-section has risen further, to 41. The sphere's plasmon needs ε₁ near −3.5 and a small ε₂.", "From 7.25 eV to 8 eV, the highest that is looked at, ε₁ is negative for one polarisation and positive for another, and that is the widest of several such stretches. But to count as hyperbolic it has to be larger in size than ε₂ in both, and no such range is 0.05 eV wide. Within that stretch it comes nearest at 7.61 eV, where ε is 0.62 + 5.3i along a, −0.65 + 5.7i along b and 0.00 + 4.7i along c."]}, "run_times": {"this_property": ["r²SCAN+rVV10 single point with independent-particle optics (14 atoms, 180 k-points, 90-point k-mesh for the optics, 181 bands, k·p interpolation between the k-points): 81 s on 16 vCPUs (Intel Xeon)."]}}